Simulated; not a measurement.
{"material": "amorphous Hf₇₃Ta₂₇ oxide", "family": "amorphous high-κ oxides", "design": {"base": "Hf", "second": "Ta", "second_percent": 27, "third": null, "third_percent": 0, "fourth": null, "fourth_percent": 0, "nitrogen": 0}, "nominal_atomic_percent": {"Hf": 23.29, "O": 68.1, "Ta": 8.61}, "method": "One cell of this glass, which learned potentials quenched from the melt and DFT then relaxed. One cell's values scatter about the glass's. Springs kept the hot anions from pairing. So fast a quench leaves more disorder than a real glass has, and the composition may really crystallise or unmix. VASP then calculated the cells in r²SCAN+rVV10 at one k-point, without spin. A cell counts as relaxed if no force is over 0.15 eV/Å. A learned potential proposes how the ions follow a strain or a field, and directions in which it slides are pinned. That can leave one cell's modulus a fifth too high. The moduli are Voigt's averages, an upper bound. Neighbours are counted within 1.32 times the cation's usual distance to its three nearest anions, and their means are over the cations. The mean bond length averages each kind of bond's median. The formation energy is from the elements' crystals and molecules, whose runs had their own cutoff and k-meshes, with no correction. The electrons' responses are plain r²SCAN's. The spectrum is of independent electrons on a finer mesh, with the empty bands raised by HSE06's shift. Tauc's line is fitted where α is 30,000 to 200,000 per cm, and no gap is given where it ends well below the cells' lowest transitions. The index is at 633 nm, from ε∞ in a finite field, with that spectrum's dispersion.", "check_against_measurements": {"summary": "Against measurements on dense films and bulk glasses of oxides and oxynitrides, this method's mean error, and its root-mean-square error in a change, were: density 1% low and 5% (45 cases); Young's modulus 18% low and 21% (29 cases); index 1% high and 3% (34 cases); dielectric constant κ 3% low and 37% (76 cases); Tauc gap 13% low and 23% (31 cases, and 1 with no value). Over amorphous materials of all sorts, they were 1% high and 2% for 50 bond lengths, and 1% high and 13% for 53 coordination numbers. No formation energy or thermal conductivity was compared.", "properties": {"density": {"bar": "met", "least_change_taken_as_resolved": "12%"}, "Young's modulus": {"bar": "missed, with an error in a change of 21% (23% among films), against a bar of 11% and 64% for predicting no change", "least_change_taken_as_resolved": "26%"}, "refractive index": {"bar": "missed, with an error in a change of 4.1% among films, against a bar of 3.5% and 19% for predicting no change", "least_change_taken_as_resolved": "7%"}, "dielectric constant κ": {"bar": "missed, with an error in a change of 37% (45% among films), against a bar of 15% and 90% for predicting no change", "least_change_taken_as_resolved": "57%"}, "Tauc gap": {"bar": "missed, with an error in a change of 23%, against a bar of 9% and 39% for predicting no change", "least_change_taken_as_resolved": "26%"}, "mean bond length": {"bar": "missed, with an error in a change of 2.7% among films, against a bar of 2% and 22% for predicting no change", "least_change_taken_as_resolved": "4%"}, "mean coordination number": {"bar": "missed, with an error in a change of 13% (15% among films), against a bar of 10% and 69% for predicting no change", "least_change_taken_as_resolved": "17%"}}}, "atoms_in_the_cell": {"Hf": 23, "O": 66, "Ta": 8}, "density_g_per_cm3": 9.589, "youngs_modulus_gpa": 162.887, "mean_coordination": 6.742, "mean_bond_length_angstrom": 2.09, "formation_energy_ev_per_atom": -3.551, "static_dielectric_constant": 21.278, "refractive_index": 2.175, "tauc_gap_ev": 4.735, "bulk_modulus_gpa": 113.532, "shear_modulus_gpa": 64.593, "electronic_dielectric_constant": 4.571, "hse06_gap_between_levels_at_gamma_ev": 4.327, "failures": [], "structure_from_the_learned_potential": {"cubic_cell_side_angstrom": 10.513, "positions_angstrom": {"Hf": [[7.326, 1.356, 5.616], [4.438, 3.014, 5.96], [3.434, 0.305, 0.269], [5.206, 2.421, 2.48], [6.777, 8.136, 1.725], [1.562, 9.023, 8.549], [4.661, 7.814, 9.255], [1.934, 0.864, 5.854], [7.082, 5.178, 0.566], [3.467, 6.968, 6.123], [1.642, 2.637, 8.732], [5.099, 2.22, 9.012], [8.022, 8.356, 5.518], [3.316, 4.487, 0.407], [7.071, 0.552, 0.622], [8.801, 2.789, 9.263], [0.121, 0.276, 0.326], [8.957, 3.142, 2.493], [1.635, 2.038, 2.939], [6.464, 5.761, 3.971], [4.902, 10.034, 7.029], [4.995, 9.916, 3.942], [3.122, 4.856, 3.901]], "O": [[8.666, 9.118, 7.398], [1.814, 0.76, 1.361], [0.338, 1.733, 4.755], [1.733, 0.432, 9.369], [0.037, 8.962, 9.94], [0.123, 4.468, 5.158], [4.74, 6.432, 7.663], [5.771, 1.563, 7.032], [5.014, 4.084, 3.69], [10.303, 6.483, 6.768], [6.964, 1.91, 9.48], [3.505, 8.659, 7.763], [7.482, 4.463, 8.896], [7.578, 4.628, 2.659], [8.364, 6.896, 1.152], [10.408, 6.291, 2.874], [5.182, 1.316, 0.569], [5.821, 1.817, 4.395], [1.502, 10.392, 3.943], [9.987, 1.129, 2.368], [3.893, 0.471, 5.462], [5.332, 4.01, 0.479], [0.613, 1.878, 7.125], [4.509, 6.331, 4.461], [2.903, 5.819, 2.075], [0.421, 3.515, 2.556], [1.298, 9.777, 6.761], [4.388, 0.312, 8.915], [1.936, 4.559, 9.294], [6.402, 4.635, 5.881], [1.752, 6.985, 8.116], [3.143, 3.298, 2.104], [2.917, 8.834, 10.278], [7.599, 9.121, 10.475], [3.252, 2.499, 10.039], [4.456, 8.599, 5.523], [6.121, 8.931, 8.286], [5.011, 3.891, 7.911], [6.767, 7.938, 3.849], [8.403, 6.333, 4.793], [0.182, 2.311, 10.028], [0.49, 6.173, 0.051], [9.959, 8.389, 4.669], [3.975, 8.547, 2.913], [1.866, 6.556, 4.82], [1.531, 8.134, 1.769], [9.188, 6.741, 9.01], [4.035, 0.78, 2.702], [8.556, 2.754, 4.597], [6.527, 10.052, 2.398], [3.114, 2.134, 7.261], [5.894, 6.335, 1.936], [8.852, 0.91, 10.321], [6.494, 6.676, 9.588], [8.673, 3.843, 0.516], [8.687, 10.501, 4.786], [7.239, 2.034, 1.999], [9.725, 9.192, 2.021], [5.076, 8.625, 0.632], [8.47, 2.285, 7.115], [2.764, 2.74, 4.571], [3.383, 4.757, 5.968], [6.508, 9.947, 5.654], [10.249, 4.042, 7.979], [7.317, 6.998, 7.041], [3.789, 6.386, 10.394]], "Ta": [[7.912, 8.134, 8.769], [10.299, 7.302, 1.361], [3.294, 7.633, 1.467], [0.347, 5.832, 8.607], [10.404, 6.399, 4.912], [6.358, 5.355, 7.627], [10.171, 10.145, 3.653], [9.96, 2.961, 6.0]]}}, "structure_relaxed_by_dft": {"cubic_cell_side_angstrom": 10.46, "positions_angstrom": {"Hf": [[7.289, 1.368, 5.59], [4.427, 3.025, 5.924], [3.449, 0.265, 0.309], [5.197, 2.439, 2.448], [6.727, 8.11, 1.732], [1.541, 8.968, 8.487], [4.625, 7.792, 9.21], [1.939, 0.857, 5.812], [7.051, 5.152, 0.566], [3.408, 6.964, 6.106], [1.642, 2.584, 8.695], [5.055, 2.217, 8.986], [7.977, 8.329, 5.5], [3.275, 4.46, 0.416], [7.069, 0.572, 0.614], [8.769, 2.769, 9.212], [0.106, 0.251, 0.327], [8.944, 3.161, 2.478], [1.67, 1.998, 2.908], [6.381, 5.731, 3.961], [4.884, 10.006, 7.005], [4.983, 9.892, 3.931], [3.034, 4.828, 3.912]], "O": [[8.645, 9.092, 7.364], [1.797, 0.719, 1.345], [0.317, 1.681, 4.707], [1.71, 0.4, 9.308], [0.028, 8.848, 9.913], [0.161, 4.44, 5.111], [4.718, 6.435, 7.606], [5.753, 1.585, 7.005], [4.948, 4.055, 3.713], [10.242, 6.449, 6.723], [6.927, 1.951, 9.465], [3.475, 8.649, 7.73], [7.452, 4.452, 8.863], [7.487, 4.596, 2.638], [8.305, 6.855, 1.154], [10.331, 6.245, 2.832], [5.18, 1.301, 0.572], [5.8, 1.789, 4.342], [1.532, 10.341, 3.908], [9.92, 1.149, 2.324], [3.902, 0.504, 5.438], [5.298, 3.971, 0.512], [0.624, 1.844, 7.076], [4.45, 6.3, 4.453], [2.878, 5.764, 2.069], [0.468, 3.511, 2.548], [1.289, 9.694, 6.683], [4.384, 0.289, 8.902], [1.938, 4.517, 9.225], [6.344, 4.572, 5.857], [1.786, 6.929, 8.034], [3.138, 3.268, 2.108], [2.874, 8.754, 10.226], [7.555, 9.067, 10.444], [3.224, 2.456, 10.028], [4.419, 8.583, 5.501], [6.101, 8.884, 8.237], [4.962, 3.903, 7.91], [6.716, 7.907, 3.849], [8.344, 6.281, 4.759], [0.188, 2.296, 10.013], [0.519, 6.131, 0.034], [9.908, 8.354, 4.622], [3.981, 8.513, 2.896], [1.843, 6.536, 4.771], [1.525, 8.079, 1.794], [9.145, 6.683, 8.968], [3.99, 0.798, 2.662], [8.511, 2.764, 4.572], [6.496, 10.023, 2.401], [3.127, 2.102, 7.26], [5.814, 6.327, 1.923], [8.814, 0.839, 10.125], [6.453, 6.646, 9.535], [8.658, 3.836, 0.518], [8.636, 0.0, 4.77], [7.247, 2.033, 1.985], [9.679, 9.181, 1.982], [5.034, 8.63, 0.622], [8.439, 2.266, 7.089], [2.73, 2.711, 4.582], [3.327, 4.738, 5.968], [6.481, 9.906, 5.636], [10.2, 4.002, 7.912], [7.289, 6.967, 6.993], [3.788, 6.338, 10.342]], "Ta": [[7.884, 8.1, 8.737], [10.248, 7.288, 1.309], [3.29, 7.575, 1.471], [0.362, 5.785, 8.534], [10.326, 6.364, 4.846], [6.315, 5.335, 7.601], [10.128, 10.124, 3.647], [9.921, 2.941, 5.965]]}}, "run_times": ["melt and quench on the learned potential PET-MAD-S 1.6 (with VASP's single points, to correct its pressure), 5 runs (97 atoms): 5,917 to 6,650 s each on 4 vCPUs (AMD EPYC).", "r²SCAN+rVV10 relaxation in VASP, 6 runs (97 to 104 atoms): 406 to 1,076 s each on 16 vCPUs (AMD EPYC).", "r²SCAN response to a field in VASP, 4 runs (97 to 104 atoms): 1,819 to 2,866 s each on 16 vCPUs (AMD EPYC).", "r²SCAN+rVV10 force constants in VASP, 4 runs (97 to 104 atoms): 488 to 870 s each on 16 vCPUs (AMD EPYC, Intel Xeon).", "r²SCAN+rVV10 elastic constants in VASP, 6 runs (97 to 104 atoms): 968 to 1,805 s each on 16 vCPUs (AMD EPYC).", "HSE06 levels in VASP, 4 runs (97 to 104 atoms): 205 to 533 s each on 16 vCPUs (AMD EPYC).", "r²SCAN optical spectrum in VASP, 4 runs (97 to 104 atoms): 461 to 1,309 s each on 16 vCPUs (AMD EPYC, Intel Xeon).", "melt and quench on the learned potential PET-MAD-S 1.6 (104 atoms): 5,096 s on 4 vCPUs (Intel Xeon)."]}